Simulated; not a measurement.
{"formula": "Ac2HgOsO8", "space_group": "C2/m", "property": "Mössbauer parameters", "of": {"nucleus": "189Os"}, "method": {"name": "r²SCAN", "program": "dft", "known_error": "These runs use's own PAW data, which differ from the ground state's."}, "notes": ["The parameters are for atoms at rest. Velocities are for the γ ray of 36.2 keV. The coupling is eQVzz, for the ground level's tabulated quadrupole moment Q of +860 mb (Stone, IAEA, INDC(NDS)-0833, 2021).", "The isomer shift is against a source of ¹⁸⁹Ir, from the density at the nucleus by a straight line that is fitted to the measured shifts of 5 sites. So few sites, none of them in an alloy, make the known error itself unsure, and three of them are complex ions, which we calculated in salts of our own choice. We haven't compared this nucleus's calculated couplings with measured ones.", "Spin–orbit coupling is left out, which can move the gradients at and beside Hg and Os. In our tests it moved some heavy elements' by next to nothing, and Bi's in Bi₂Se₃ by over half.", "The remaining notes are on the crystal's structure and ground state.", "The gap in r²SCAN is typically 20 to 30% too narrow, by our tests."], "values": {"sites": {"Os": {"isomer_shift_mm_per_s": -2.6, "quadrupole_coupling_mm_per_s": 5.29, "Vzz_1e21_V_per_m2": 7.43, "asymmetry": 0.25, "Vzz_axis": "along b"}}}, "structure": {"cell": {"a": 6.649, "b": 7.22, "c": 8.046, "beta": 95.13}, "sites": [["Hg", "2a", 0, 0, 0], ["Ac", "4i", 0.4452, 0, 0.7474], ["Os", "2c", 0, 0, 0.5], ["O", "4i", 0.2644, 0, 0.4513], ["O", "4i", 0.297, 0, 0.0192], ["O", "8j", 0.0656, 0.1769, 0.6635]], "relaxed_in": "r²SCAN", "starting_structure": "a calculated one from the Alexandria database"}, "ground_state": {"method": "r²SCAN", "program": "dft", "energy_above_hull_meV_per_atom": 0, "magnetic_order": "none"}, "notes_on_the_results": {"notes": ["By Löwdin's projections in the DFT code, Os's d orbitals hold 5.37 electrons, and dxy + dx²−y² − (dxz + dyz)/2 − dz² is −0.02, with z along the axis of Vzz. These counts move charge from anions to cations, so they compare only between sites with like neighbours, and to about 0.03 electron. A positive imbalance makes Vzz more positive, but uneven p orbitals, which aren't counted, often outweigh it."]}, "run_times": {"this_property": ["r²SCAN single point with electric field gradients (12 atoms, 216 k-points): 31 s on 4 vCPUs (Intel Xeon).", "r²SCAN single point (12 atoms, 216 k-points): 33 s on 4 vCPUs (Intel Xeon).", "Together these used 4.3 vCPU-minutes."]}}